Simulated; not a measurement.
{"formula": "Mg3(OH)2F4", "space_group": "Pnnm", "property": "spin–orbit splittings at the band edges", "method": {"name": "r²SCAN with spin–orbit coupling", "program": "dft", "known_error": "In our tests on 11 semiconductors with no atom heavier than tellurium, r²SCAN's split-off energies were typically 5% under the measured ones (in Carrier and Wei, arXiv:cond-mat/0403409), while its gaps are usually too narrow, and its spin splittings have had only one test against measurement (Sakano et al., arXiv:1205.3005)."}, "notes": ["The bands, and so the gap, were made self-consistent with spin–orbit coupling, with no atom moved.", "The crystal has an inversion, which with time reversal keeps every level twofold, so no band's spins are split.", "Coordinates of k are in the reciprocal axes of the conventional cell.", "The remaining notes are on the crystal's structure and ground state.", "The gap in r²SCAN is typically 20 to 30% too narrow, by our tests."], "values": {"r²SCAN_gap_without_the_coupling_eV": 6.65, "r²SCAN_gap_with_the_coupling_eV": 6.65, "valence_top_at": "near k = (0, 0, 0.33)", "conduction_bottom_at": "Γ", "valence_spin_splitting_meV": 0, "valence_spin_splitting_coefficient_α_eV_Å": 0, "conduction_spin_splitting_meV": 0, "conduction_spin_splitting_coefficient_α_eV_Å": 0}, "structure": {"cell": {"a": 4.59, "b": 5.222, "c": 8.684}, "sites": [["Mg", "2a", 0, 0, 0], ["Mg", "4f", 0, 0.5, 0.181], ["O", "4g", 0.2158, 0.3326, 0], ["H", "4g", 0.4238, 0.3116, 0], ["F", "8h", 0.2426, 0.8312, 0.1653]], "relaxed_in": "r²SCAN", "starting_structure": "a guess, made by putting other elements into another crystal's structure, and relaxing or resizing it with learned potentials"}, "ground_state": {"method": "r²SCAN", "program": "dft", "energy_above_hull_meV_per_atom": 0, "magnetic_order": "none"}, "notes_on_the_results": {"notes": ["Without the coupling, neither edge is a threefold level that lies clear of the other bands, so no split-off energy is given."]}, "run_times": {"this_property": ["r²SCAN+SOC single point with band energies (22 atoms, 48 k-points, with a search for the band edges over many further k-points): 9 s on 16 vCPUs (AMD EPYC)."]}}